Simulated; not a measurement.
{"fragment": "SiH3SiHSiH3", "formula": "Si3H7", "covered_by": "Br*, 8 in the cell, or 6.4 a nm²", "face": "tetragonal WSi₂(112)", "about": "Part of a network of reactions for the thermal atomic layer deposition of WSi2 on itself. The slab was cut from the crystal at rev-vdW-DF2's lattice (a = 3.226, c = 7.858 Å), and is 8.4 Å thick, with its lowest 57% of atoms held and Si outermost. In rev-vdW-DF2 it had the lowest surface energy of 19 endings of 9 low-index faces that aren't polar, each in its smallest cell, at chemical potentials midway between those of the film's equilibria with its two neighbouring solids. In rev-vdW-DF2's tests of this slab with Cl, CO and an adatom, a finer k-mesh than the energies' moved an energy of adsorption by up to 0.005 eV (0.3%), a wider cell (where the site was the same) by 0.04 eV (2.4%), and more held layers by 0.09 eV (5.5%), where the percentages are of those energies' mean size. Its outer atoms shift off their symmetric places, in patterns that lie within 0.02 eV a cell of one another. The film is taken to be this form of the crystal, though it may grow in another, or be amorphous.", "method": "Plane-wave PAW DFT in our DFT code. rev-vdW-DF2 made the structures and vibrations, from starts that learned potentials proposed, and r²SCAN+rVV10, optB88-vdW and RPBE are single points on those structures. optB88-vdW is close kin to rev-vdW-DF2, so their agreement shows little. RPBE has no dispersion, so it binds large fragments too weakly, to the slab and to each other. A star marks what is adsorbed. Energies are electronic, with no zero-point energy unless they say so. PET-MAD ran with D3 dispersion. The slab is W24Si60, with its lowest 48 atoms held, in a cell of 1.24 nm² by 27.5 Å, with a dipole correction. Its k-mesh is 2×2 shifted for structures and 3×3 for energies, which are extrapolated from a Gaussian smearing of 0.2 eV. Each energy had a search for lower electronic states. rev-vdW-DF2's also tested for a magnet, and the other methods have spin only where it found one. In a bond or a structure the slab's atoms are marked (s) and the layer's (l), and z is from the slab's highest atom under the layer alone. Atoms count as bonded within 1.22 times the sum of their covalent radii plus 0.1 Å, and hollows of different stacking aren't told apart. Wavenumbers are with the slab held still, so by the reduced mass the stretch of a bond to one of its atoms is too low, by up to about half where that atom is much the lighter. The layer is held still too, so the stretch of a heavy atom's bond to one of its light atoms can be several times too low. The layer's copies are spectators, and whatever the equation names is added to them. Every structure has that same count, which stay whole on the slab but are arranged anew, and its energy is taken against the layer alone, as its own search arranged it, which needn't be the lowest way. What is added can squeeze the spectators into the rest of a small cell, which can cost more than on a wide face at this coverage. Only a metal atom that is added, bare or in a complex, may bond to spectators, and not if one of its ligands is their like. Any other bond to one counts as another species, and so as another step. Whether such a layer would form, or last at a process's temperature, isn't tested here.", "the_layer_alone_in_rev-vdW-DF2": {"copies_by_their_bonds": {"Br to 1 Si": 6, "Br to 1 Si and 1 W": 2}, "it_rebuilds_the_face": "It moves atoms of the slab by up to about 0.9 Å."}, "known_errors": ["Against 9 binding energies of H, O and small molecules on Ru, Rh and Ir, derived from measurements, the mean absolute error was 0.33 eV (29% of the mean size) in rev-vdW-DF2, 0.49 (43%) in r²SCAN+rVV10, 0.33 (29%) in optB88-vdW and 0.29 (25%) in RPBE. In rev-vdW-DF2, all of them were too strong. RPBE's error is mostly that of NH₃ and two alkanes, which it binds too weakly or not at all. In rev-vdW-DF2, 7 differences between them of over 0.2 eV (0.61 on average) were 25% off, and 100% had the right sign. So rev-vdW-DF2 missed our pass mark (0.2 eV and 25%, with differences under 50% off and 85% right in sign). Trends between faces are barely tested. No measured case had a halogen, a precursor or a large ligand, or was on Mo or a compound.", "That check is of clean faces. Among spectators only two values were checked, water's binding among O on Ru and CO's barrier to burning among O on Rh (with 0.44 of a layer, against the measured 0.5), and the mean absolute error was 0.18 eV (20% of the mean size) in rev-vdW-DF2, 0.33 (37%) in r²SCAN+rVV10, 0.18 (21%) in optB88-vdW and 0.27 (30%) in RPBE. These are too few for a pass.", "A lower arrangement may exist. A fragment that is no step's reactant has seldom had such a start.", "Of 161 random states and tops on covered faces, a search twice as long from another seed found one lower by over 0.1 eV for 29 (18%), by 1.12 eV at most, and only a higher one for 25. It found one for 1 of the 2 that had none.", "In 14 random cases with no spin in the narrower cells, VASP's r²SCAN+rVV10 gave the saddles' heights over their two ends within 0.008 eV of this program's on average (1.0% of their mean size), and 0.04 eV at worst."], "search": "The learned potential PET-MAD relaxed 124 starts, and then 64 changes to the lowest. Some were set aside, as it bonded to a spectator (30 starts); a spectator rose out of contact with the slab (4 starts); it broke up (2 starts). Another learned potential relaxed the lowest again. DFT relaxed 2 of the proposed structures.", "reaction": "3 SiH4(g) → SiH3SiHSiH3* + 2.5 H2(g)", "its_energy_eV": {"covered": {"rev-vdW-DF2": -0.37, "r²SCAN+rVV10": -0.39, "optB88-vdW": -0.5, "RPBE": 1.2, "range": "1.70 eV, 276% of their mean size (0.13 eV without RPBE)", "signs": "differ, but only by RPBE's"}, "clean": {"rev-vdW-DF2": -1.13, "r²SCAN+rVV10": -1.15, "optB88-vdW": -1.16, "RPBE": -0.31}}, "rise_from_the_clean_face_eV": {"rev-vdW-DF2": 0.76, "r²SCAN+rVV10": 0.76, "optB88-vdW": 0.66, "RPBE": 1.51, "range": "0.85 eV, 92% of their mean size (0.10 eV without RPBE)", "signs": "agree"}, "in_rev-vdW-DF2": {"bonded": "Si to 1 Si", "bonded_on_the_clean_face": "Si to 1 Si", "bonds_to_the_slab_Å": {"Si5–Si(s)": [2.38]}, "own_bonds_Å": {"Si1–H2": 1.5, "Si1–H3": 1.5, "Si1–H4": 1.49, "Si1–Si5": 2.36, "Si5–H6": 1.51, "Si5–Si7": 2.36, "Si7–H8": 1.49, "Si7–H9": 1.49, "Si7–H10": 1.49}, "bader_charge_e": 0.12, "bader_charges_e": {"Si1": 1.98, "Si5": 0.63, "Si7": 1.99}, "work_function_eV": {"the_layer_alone": 5.37, "with_it": 5.19}, "wavenumbers_cm-1": "58 73 92 100 111 143 214 245 264 403 411 453 486 492 537 642 663 823 849 898 906 915 928 2078 2129 2142 2145 2155 2166 2185", "to_the_nearest_spectators_Å": ["H4–Br(l) 2.91", "Si1–Br(l) 3.46", "Si7–Br(l) 3.51"], "structure_Å": "Si1 0.00 0.00 3.64; H2 0.97 0.00 4.79; H3 -1.38 0.19 4.19; H4 0.07 -1.31 2.95; Si5 0.56 1.87 2.33; H6 2.06 1.91 2.18; Si7 -0.07 3.72 3.66; H8 -0.50 4.91 2.86; H9 1.09 4.08 4.53; H10 -1.19 3.29 4.55; Si(s) 0.08 1.97 0.00; Br(l) 0.55 -3.47 1.05; Br(l) -2.45 -0.19 1.21; Br(l) 2.79 5.11 2.17"}, "notes_on_the_results": {"doubts": ["SiH3SiHSiH3*, with the layer, moves an atom of the slab by about 1.53 Å, so it doesn't simply lie on the face as that was cut."]}, "run_times": ["a search for a fragment's layers with the learned potential PET-MAD (100 atoms): 1,198 s on 16 vCPUs (AMD EPYC).", "anneals by molecular dynamics, and relaxations with a learned potential, and not DFT (92 atoms): 98 s on one shared H100.", "relaxations with a learned potential, and not DFT, 2 runs (92 to 102 atoms): 2 s each on one shared H100.", "rev-vdW-DF2 relaxation of a slab in our DFT code, 7 runs (92 to 102 atoms): 66 to 172 s each on 16 vCPUs (AMD EPYC, Intel Xeon).", "rev-vdW-DF2 single point on a slab in our DFT code, with a search for lower electronic states, 4 runs (92 to 102 atoms): 29 to 335 s each on 16 vCPUs (AMD EPYC, Intel Xeon).", "a search for a fragment's poses with the learned potential PET-MAD (94 atoms): 392 s on 16 vCPUs (AMD EPYC).", "a search for a fragment's poses among spectators with the learned potential PET-MAD (102 atoms): 636 s on 16 vCPUs (AMD EPYC).", "r²SCAN+rVV10 single point on a slab in our DFT code, with a search for lower electronic states, 2 runs (92 to 102 atoms): 177 to 214 s each on 16 vCPUs (Intel Xeon).", "optB88-vdW single point on a slab in our DFT code, with a search for lower electronic states, 2 runs (92 to 102 atoms): 52 to 75 s each on 16 vCPUs (AMD EPYC, Intel Xeon).", "RPBE single point on a slab in our DFT code, with a search for lower electronic states, 2 runs (92 to 102 atoms): 34 to 48 s each on 16 vCPUs (AMD EPYC, Intel Xeon).", "rev-vdW-DF2 force constants of an adsorbate by finite differences in our DFT code, 2 runs (102 atoms): 337 to 629 s each on 16 vCPUs (AMD EPYC, Intel Xeon)."]}